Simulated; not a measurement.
{"formula": "TiPtSi", "space_group": "Pnma", "property": "Seebeck coefficient against doping and temperature", "of": {"carriers": "holes"}, "method": {"name": "Boltzmann equation at a constant relaxation time, on r²SCAN's bands with spin–orbit coupling", "program": "The DFT code and BoltzTraP2 26.3.1", "known_error": "In our tests on six undoped semimetals at 300 K, it had the wrong sign in four, and missed the measured coefficients by 9 to 177 μV/K. In later tests with the DFT code on ScAs and WSi₂, whose bands overlap by over 1 eV, it had the right signs, and missed their small coefficients by up to 7 μV/K. Our only test on a doped crystal whose bands overlap by over 0.1 eV in r²SCAN was Cu₃SbSe₄, which is really a semiconductor, and there it missed measured coefficients by up to 340 μV/K."}, "notes": ["BoltzTraP2 interpolated the bands from 550 k-points that symmetry leaves distinct, and misses further points near the edges by about 2 meV.", "Each mass is that of one parabolic band with as many holes and the same conductivity or Seebeck coefficient. Those are of the holes alone, and count the undoped crystal's own among them.", "The values without an axis are for grains of all orientations side by side.", "While one sign of carrier conducts, the coefficient depends on how the relaxation time changes with energy, and not on its length. The second set of values has scattering in proportion to the density of states, which in doped crystals missed measurements by more, nearly always falling short, and sometimes had the wrong sign. Among undoped semimetals it had the measured sign in CoSi, NbP, NbAs, TaAs and ScAs, but on r²SCAN's bands not in Fe₂VAl.", "Doping only moves the Fermi level in the static crystal's bands, which is crude at 10²¹ per cm³. Phonon drag and polarons are left out, and whether the crystal can be so doped or so heated isn't calculated."], "caution": "Some of these results are doubtful; see the notes after them.", "values": {"net_doping_per_cm3": [1e+18, 1e+19, 1e+20, 1e+21], "seebeck_coefficient_microvolt_per_K": {"300 K": [32, 33, 43, 51], "600 K": [14, 14, 22, 56], "900 K": [3, 4, 8, 40]}, "seebeck_coefficient_with_scattering_by_density_of_states_microvolt_per_K": {"300 K": [-31, -31, -29, -15], "600 K": [-34, -34, -35, -34], "900 K": [-25, -25, -26, -32]}, "seebeck_coefficient_by_axis_microvolt_per_K": {"a": {"300 K": [64, 65, 72, 61], "600 K": [49, 50, 57, 78], "900 K": [28, 29, 33, 62]}, "b": {"300 K": [11, 12, 22, 46], "600 K": [-2, -2, 6, 54], "900 K": [1, 2, 6, 44]}, "c": {"300 K": [35, 36, 47, 47], "600 K": [9, 9, 15, 39], "900 K": [-14, -13, -10, 13]}}, "conductivity_over_relaxation_time_1e18_per_ohm_m_s": {"300 K": [20, 20, 21, 36], "600 K": [27, 27, 27, 34], "900 K": [34, 34, 34, 36]}, "conductivity_over_relaxation_time_by_axis_1e18_per_ohm_m_s": {"a": {"300 K": [15, 15, 16, 32], "600 K": [19, 19, 20, 29], "900 K": [25, 25, 25, 30]}, "b": {"300 K": [25, 26, 26, 39], "600 K": [34, 34, 34, 40], "900 K": [44, 44, 44, 46]}, "c": {"300 K": [20, 20, 21, 38], "600 K": [26, 26, 27, 33], "900 K": [32, 32, 32, 33]}}, "undoped_seebeck_coefficient_microvolt_per_K": {"300 K": 32, "600 K": 14, "900 K": 3}, "undoped_seebeck_coefficient_with_scattering_by_density_of_states_microvolt_per_K": {"300 K": -31, "600 K": -34, "900 K": -25}, "undoped_seebeck_coefficient_by_axis_microvolt_per_K": {"a": {"300 K": 64, "600 K": 49, "900 K": 28}, "b": {"300 K": 11, "600 K": -2, "900 K": 1}, "c": {"300 K": 35, "600 K": 9, "900 K": -14}}, "undoped_conductivity_over_relaxation_time_1e18_per_ohm_m_s": {"300 K": 20, "600 K": 27, "900 K": 34}, "undoped_conductivity_over_relaxation_time_by_axis_1e18_per_ohm_m_s": {"a": {"300 K": 15, "600 K": 19, "900 K": 25}, "b": {"300 K": 25, "600 K": 34, "900 K": 44}, "c": {"300 K": 20, "600 K": 26, "900 K": 32}}, "undoped_carriers_of_each_sign_per_cm3": {"300 K": 2e+20, "600 K": 4e+20, "900 K": 7.3e+20}, "fermi_level_below_the_valence_band_top_eV": {"300 K": [0.04, 0.04, 0.05, 0.12], "600 K": [0.02, 0.02, 0.03, 0.09], "900 K": [0.01, 0.01, 0.02, 0.07]}, "conductivity_mass_in_electron_masses": {"300 K": [0.6, 0.6, 0.62, 0.87], "600 K": [0.98, 0.98, 1.0, 1.2], "900 K": [1.4, 1.4, 1.4, 1.6]}, "seebeck_mass_in_electron_masses": {"300 K": [2.5, 2.5, 2.6, 2.5], "600 K": [2.5, 2.5, 2.5, 2.4], "900 K": [2.5, 2.5, 2.5, 2.5]}, "highest_power_factor_over_relaxation_time_1e10_W_per_m_K2_s": {"300 K": 10, "600 K": 11, "900 K": 5.7}, "doping_at_that_power_factor_per_cm3": {"300 K": 7e+20, "600 K": 1e+21, "900 K": 1e+21}, "seebeck_coefficient_at_that_power_factor_microvolt_per_K": {"300 K": 56, "600 K": 56, "900 K": 40}, "overlap_of_these_bands_eV": 0.16}, "structure": {"cell": {"a": 6.352, "b": 3.792, "c": 7.346}, "sites": [["Ti", "4c", 0.0267, 0.25, 0.1739], ["Pt", "4c", 0.1478, 0.25, 0.5657], ["Si", "4c", 0.258, 0.25, 0.8763]], "relaxed_in": "r²SCAN", "starting_structure": "a calculated one from the Materials Project"}, "ground_state": {"method": "r²SCAN", "program": "dft", "energy_above_hull_meV_per_atom": 0, "magnetic_order": "none"}, "notes_on_the_results": {"notes": ["The undoped crystal's own electrons and holes change the coefficient by 10 μV/K or more up to 10²¹ per cm³ at 300 K, up to 10²¹ at 600 K and up to 10²¹ at 900 K, and the second set's often at heavier doping and lower temperature too. Those values hang on the overlap, and on giving electrons and holes the same relaxation time. HSE06 gives these bands no gap.", "The bands have an overlap of 0.16 eV, against an overlap of 0.21 eV without spin–orbit coupling. A narrow gap or an overlap can change much with the method, and these results with it.", "Within 0.3 eV of their top, the valence bands have maxima at a point near k = (0.35, 0, 0) (2 valleys), at a point near k = (0.3, 0.15, 0.31) (8 valleys, 0.01 eV lower), at a point near k = (0, 0, 0.31) (2 valleys, 0.03 eV lower) and at the zone-boundary point k = (0.5, 0, 0) (one valley, 0.15 eV lower). Here k is in the reciprocal axes of the conventional cell. Valleys with a barrier of under 15 meV between them count as one.", "If the real crystal has a gap, even HSE06 may leave it too narrow or closed, since the structure was relaxed without one, which can move the bonds that set it.", "The undoped values hang on the overlap, and the coefficient above all on the assumption that electrons and holes have the same relaxation time. At 300, 600 and 900 K the two sets disagree even in its sign, so the bands alone don't settle it.", "The highest power factor is sought among the dopings of 10¹⁷ to 10²¹ per cm³ that give the coefficient the carriers' own sign, and leave the Fermi level within 0.5 eV of the overlap. At 600 and 900 K it is still rising at one of those limits. At 300, 600 and 900 K its coefficient is under 100 μV/K in size, so the carriers' own conduction of heat would leave a poor thermoelectric.", "The remaining notes are on the crystal's structure and ground state.", "The ground state's bands, in r²SCAN, touch or overlap only slightly, and that functional can close a real gap."]}, "run_times": {"this_property": ["r²SCAN+SOC single point with band energies, 4 runs (12 atoms, 320 k-points): from 28 s (bands at 52 k-points) to 66 s (bands at 253 k-points) on 16 vCPUs (AMD EPYC), summing to 3.1 min.", "BoltzTraP2, band interpolation and Boltzmann transport (12 atoms, 13 bands, 550 irreducible k-points): 19 s on 4 vCPUs (Intel Xeon).", "BoltzTraP2, band interpolation and search for valleys (12 atoms, 13 bands, 550 irreducible k-points): 17 s on 4 vCPUs (Intel Xeon).", "Together these used 52 vCPU-minutes."]}}